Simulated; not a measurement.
{"formula": "La2S3", "space_group": "P2_1/m", "property": "spin–orbit splittings at the band edges", "method": {"name": "r²SCAN with spin–orbit coupling", "program": "dft", "known_error": "In our tests on 11 semiconductors with no atom heavier than tellurium, r²SCAN's split-off energies were typically 5% under the measured ones (in Carrier and Wei, arXiv:cond-mat/0403409), while its gaps are usually too narrow, and its spin splittings have had only one test against measurement (Sakano et al., arXiv:1205.3005)."}, "notes": ["The bands, and so the gap, were made self-consistent with spin–orbit coupling, with no atom moved.", "The crystal has an inversion, which with time reversal keeps every level twofold, so no band's spins are split.", "The remaining notes are on the crystal's structure and ground state.", "The gap in r²SCAN+rVV10 is typically 20 to 30% too narrow, by our tests."], "values": {"r²SCAN_gap_without_the_coupling_eV": 1.56, "r²SCAN_gap_with_the_coupling_eV": 1.56, "valence_top_at": "Γ", "conduction_bottom_at": "Γ", "valence_spin_splitting_meV": 0, "valence_spin_splitting_coefficient_α_eV_Å": 0, "conduction_spin_splitting_meV": 0, "conduction_spin_splitting_coefficient_α_eV_Å": 0}, "measured": ["Measured on La2S3 (phase not stated): band gap 2.91 eV.", "Measured on La2S3 (phase not stated): band gap 2.8 eV."], "structure": {"cell": {"a": 11.457, "b": 4.194, "c": 11.813, "beta": 107.46}, "sites": [["La", "2e", 0.0471, 0.25, 0.188], ["La", "2e", 0.1625, 0.25, 0.5834], ["La", "2e", 0.4335, 0.25, 0.3295], ["La", "2e", 0.6831, 0.25, 0.0075], ["S", "2e", 0.1109, 0.25, 0.9591], ["S", "2e", 0.4027, 0.25, 0.5638], ["S", "2e", 0.4756, 0.25, 0.109], ["S", "2e", 0.7444, 0.25, 0.7791], ["S", "2e", 0.8133, 0.25, 0.2535], ["S", "2e", 0.9171, 0.25, 0.5999]], "relaxed_in": "r²SCAN+rVV10", "starting_structure": "a calculated one from the Open Quantum Materials Database"}, "ground_state": {"method": "r²SCAN+rVV10", "program": "dft", "energy_above_hull_meV_per_atom": 53, "magnetic_order": "none"}, "notes_on_the_results": {"notes": ["Without the coupling, neither edge is a threefold level that lies clear of the other bands, so no split-off energy is given.", "The remaining notes are on the crystal's structure and ground state.", "The crystal lies 53 meV per atom above another structure of this formula, a measured one (COD 1527122) in space group Pnma."]}, "run_times": {"this_property": ["r²SCAN single point (20 atoms, 18 k-points): 21 s on 4 vCPUs (Intel Xeon).", "r²SCAN single point (20 atoms, 84 k-points): 15 s on 16 vCPUs (Intel Xeon).", "r²SCAN single point with band energies (20 atoms, 18 k-points, bands at 66 k-points): 26 s on 16 vCPUs (Intel Xeon).", "r²SCAN single point with band energies (20 atoms, 18 k-points, bands at 5 k-points): 38 s on 4 vCPUs (Intel Xeon).", "r²SCAN+SOC single point with band energies (20 atoms, 18 k-points, with a search for the band edges over many further k-points): 53 s on 16 vCPUs (Intel Xeon).", "Together these used 29 vCPU-minutes."]}}